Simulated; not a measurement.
{"formula": "Nb4InGeC2", "space_group": "P-6m2", "property": "plasma frequency and Fermi velocity", "method": {"name": "r²SCAN", "program": "The DFT code and BoltzTraP2 26.3.1", "known_error": "In our tests on 28 metals, its plasma frequencies missed the measured ones by 13% in the median and were mostly too high, most of all in the magnets Fe and FeSn, at 1.7 and 2.6 times the measured."}, "notes": ["BoltzTraP2 interpolated the bands from 132 irreducible k-points. The sums over the Fermi surface are at 300 K, without spin–orbit coupling. The plasma frequency is Drude's, unscreened. All electrons are taken to have one mean free path λ, which isn't calculated. Correlations that make electrons heavier are left out."], "structure": {"cell": {"a": 3.221, "c": 13.45}, "sites": [["Nb", "2g", 0, 0, 0.3532], ["Nb", "2h", "1/3", "2/3", 0.1782], ["In", "1a", 0, 0, 0], ["Ge", "1d", "1/3", "2/3", 0.5], ["C", "2i", "2/3", "1/3", 0.2643]], "relaxed_in": "r²SCAN", "starting_structure": "a calculated one from the Open Quantum Materials Database"}, "values": {"plasma_frequency_eV": 3.86, "rms_fermi_velocity_1e5_m_per_s": 4.67, "resistivity_times_mean_free_path_1e-16_ohm_m2": 16.7, "lowest_plasma_frequency_eV": 2.59, "highest_plasma_frequency_eV": 4.35, "resistivity_times_mean_free_path_along_best_axis_1e-16_ohm_m2": 13.3, "resistivity_times_mean_free_path_along_worst_axis_1e-16_ohm_m2": 34.1}, "ground_state": {"method": "r²SCAN", "program": "dft", "energy_above_hull_meV_per_atom": 33, "magnetic_order": "none"}, "notes_on_the_results": {"notes": ["The plasma frequency is 4.35 eV in the ab plane and 2.59 along c, with a root mean square of 3.86. On their own k-mesh, these sums have 0.39 states per eV and atom at the Fermi level.", "The resistivity times λ is 13.3 × 10⁻¹⁶ Ω m² in the ab plane and 34.1 along c, with a harmonic mean of 16.7."]}, "run_times": {"this_property": ["r²SCAN single point with band energies, 2 runs (8 atoms, 432 k-points): 15 s (bands at 72 k-points) and 21 s (bands at 132 k-points) on 4 vCPUs (AMD EPYC).", "r²SCAN single point with band energies (8 atoms, 432 k-points, bands at 320 k-points): 14 s on 16 vCPUs (AMD EPYC).", "BoltzTraP2, band interpolation and Boltzmann transport, 2 runs (8 atoms, 5 bands): 5 s (132 irreducible k-points) and 7 s (72 irreducible k-points) on 4 vCPUs (AMD EPYC).", "Together these used 6.9 vCPU-minutes."]}}